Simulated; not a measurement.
{"formula": "Ba2NF", "space_group": "P-3m1", "property": "band gap", "method": {"name": "HSE06, without phonons or spin–orbit coupling, but for the values that name the coupling", "program": "dft", "known_error": "In our tests on 150 semiconductors to which it gave 1 to 4 eV, HSE06 missed the measured gap by 0.3 eV on average, and was up to about 1 eV too narrow in ionic ones."}, "structure": {"cell": {"a": 3.87, "c": 6.851}, "sites": [["Ba", "2d", "1/3", "2/3", 0.2251], ["N", "1a", 0, 0, 0], ["F", "1b", 0, 0, 0.5]], "relaxed_in": "r²SCAN", "starting_structure": "a calculated one from the Alexandria database"}, "values": {"band_gap_eV": 2.48, "gap_type": "indirect", "valence_top_at": "K", "conduction_bottom_at": "M", "least_direct_gap_eV": 2.56, "least_direct_gap_at": "M", "band_gap_with_spin_orbit_eV": 2.47}, "ground_state": {"method": "r²SCAN", "program": "dft", "energy_above_hull_meV_per_atom": 0, "band_gap_eV": 1.83, "magnetic_order": "none"}, "notes_on_the_results": {"notes": ["The gap with spin–orbit coupling is HSE06's, less the 0.01 eV that the coupling takes from the gap in r²SCAN on this structure."]}, "run_times": {"this_property": ["HSE06 single point (4 atoms, 144 k-points): 8 s on 16 vCPUs (AMD EPYC).", "r²SCAN+SOC single point with band energies (4 atoms, 144 k-points, with a search for the band edges over many further k-points): 8 s on 16 vCPUs (AMD EPYC).", "Together these used 4.3 vCPU-minutes.", "Of these, the runs added for a study of the band edges with spin–orbit coupling (methods run: r²SCAN+SOC) used 2.1 vCPU-minutes.", "A calculation may also rest on runs that weren't added for it."]}}